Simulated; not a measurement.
{"formula": "BaHgPaBr6", "space_group": "P-31c", "property": "relaxed structure and formation energy", "method": {"name": "r²SCAN+rVV10", "program": "dft", "known_error": "On compounds of Pa to Cm in our tests, with or without rVV10, it missed over 50 measured formation enthalpies by 0.07 to 0.08 eV per atom and 147 volumes by 2.2% on average. Its competing phases and elements may have used any of our builds. Put on one zero, their energies agreed within 0.13 meV per atom in nine of ten, but about one magnetic run in fifty ended in another state."}, "notes": ["A learned potential took the relaxation's first steps, and DFT finished it. No distortion of lower symmetry was looked for, except any that an order of spins or orbitals brings, so the crystal may be unstable against one.", "The values with spin–orbit coupling rest on a further run, with no atom moved and the spins started along c. All the others leave it out. With Pa to Cm we haven't tested the coupling's effect on the formation energy against measurement, and it can differ much between functionals and between programs.", "The hull is built from a list of measured and predicted phases of these elements, in the same method. Most of those were relaxed by a learned potential and then loosely by DFT, which in a few left the potential's cell as it was.", "In our tests the cohesive energies of Th to Cm missed by up to 1 eV per atom.", "Our list of phases has no other structure of this formula, so none was compared.", "Few compounds of Pa have been made, so a missing competing phase is likelier than usual.", "A partly filled 5f shell has several states in r²SCAN, and a calculation can end in one that is up to 0.1 eV per atom above the lowest, with another gap and another ranking of the magnetic orders.", "The moments on protactinium are the spins alone, without the orbital moment, which opposes the spin and is usually as large or larger. The real moments on protactinium, and their order, may be quite different, or they may vanish.", "Protactinium has no stable isotope, so this crystal is radioactive.", "With spin–orbit coupling a gap in r²SCAN+rVV10 is usually too narrow, so it needn't be nearer the real one than the gap without.", "r²SCAN+rVV10 can choose the wrong magnetic order, or give one to a crystal that really has none."], "caution": "Some of these results are doubtful; see the notes after them.", "values": {"formation_energy_eV_per_atom": -1.667, "energy_above_hull_meV_per_atom": 122, "cohesive_energy_eV_per_atom": 3.75, "band_gap_eV": 1.22, "gap_is_direct": false, "least_direct_gap_eV": 1.23, "density_g_per_cm3": 4.61, "volume_Å3_per_atom": 42.0, "magnetic_order": "ferromagnetic", "kind_of_order_is_decided_in_this_method": false, "net_moment_μB_per_formula_unit": 1.0, "formation_energy_with_spin_orbit_eV_per_atom": -1.654, "band_gap_with_spin_orbit_eV": 0.96, "dimensions_of_bonding": 3, "is_polar": false, "nearest_neighbours_Å": {"Pa–Br": 2.81, "Ba–Br": 3.23, "Hg–Br": 3.52}, "neighbours": {"Ba": "6 Br at 3.23 Å [BaBr₆ octahedron, angles 72 to 97°]", "Hg": "6 Br at 3.52 Å [HgBr₆ octahedron, angles 81 to 99°]", "Pa": "6 Br at 2.81 Å [PaBr₆ octahedron, angles 85 to 96°]", "Br": "1 Pa at 2.81 Å, 1 Ba at 3.23 Å and 1 Hg at 3.52 Å"}, "lowest_mixture_of_other_formulas": [{"formula": "PaBr4", "space_group": "I4_1/a", "share_of_atoms": 0.556, "formation_energy_eV_per_atom": -1.688, "structure_is_by_analogy": true}, {"formula": "BaBr2", "space_group": "Pnma", "share_of_atoms": 0.333, "formation_energy_eV_per_atom": -2.556, "structure_is_from": "the Materials Project"}, {"formula": "Hg", "share_of_atoms": 0.111}], "energy_above_that_mixture_meV_per_atom": 122}, "structure": {"cell": {"a": 8.097, "c": 13.315}, "sites": [["Ba", "2c", "1/3", "2/3", 0.25], ["Hg", "2b", 0, 0, 0], ["Pa", "2d", "2/3", "1/3", 0.25], ["Br", "12i", 0.0389, 0.3989, 0.6271]], "relaxed_in": "r²SCAN+rVV10", "before_relaxation": {"source": "a calculated one from the Alexandria database", "space_group": "P-31c", "cell": {"a": 8.09, "c": 17.137}, "sites": [["Ba", "2c", "1/3", "2/3", 0.25], ["Hg", "2b", 0, 0, 0], ["Pa", "2d", "2/3", "1/3", 0.25], ["Br", "12i", 0.0411, 0.3906, 0.6548]]}}, "notes_on_the_results": {"notes": ["The crystal's relaxation moved far from the starting structure.", "Through its 6 Br, Ba shares edges with 3 Pa, and corners with 6 Hg. Through its 6 Br, Hg shares corners with 6 Ba and 6 Pa. Through its 6 Br, Pa shares edges with 3 Ba, and corners with 6 Hg.", "The crystal's strongest bonds, judged by their lengths, formed layers before its relaxation, and now form a three-dimensional network. A bond that joins them, Hg–Br, has shortened from 4.01 to 3.52 Å.", "The formation energy is relative to bcc Ba, solid Hg, tetragonal Pa and solid Br₂.", "The PaBr₄ in the mixture lies 4 meV per atom below a measured form, which is in space group I4_1/amd (COD 1527192).", "The magnetic order is undecided, since the lowest states are too close to rank with confidence. The spins lie 8.1 Å or more apart and hardly couple, so they would be paramagnetic at all but the lowest temperatures.", "The band gap is indirect, from Γ to M. Both edges of the gap belong to the majority spin. The least direct gap within one spin lies at M. r²SCAN puts the filled 5f levels of protactinium too high and the empty ones too low, so the real gap may be much wider than r²SCAN's, as it was by 1.5 to 2 eV in our tests of three dioxides."]}, "run_times": {"relaxation_and_ground_state": ["The learned potential PET-MAD, first guess at the structure, which DFT may not use (18 atoms): 10 s on 4 vCPUs (AMD EPYC).", "r²SCAN+rVV10 single point, 4 runs (18 atoms): from 13 s (18 k-points, light settings) to 44 s (18 k-points, spin-polarised, light settings) on 4 vCPUs (Intel Xeon), summing to 2.1 min.", "r²SCAN+rVV10 single point, 10 runs (spin-polarised, light settings): from 6 s (18 atoms, 32 k-points) to 55 s (36 atoms, 16 k-points) on 16 vCPUs, summing to 4.1 min.", "r²SCAN+rVV10 relaxation, 4 runs (18 atoms, spin-polarised): from 14 s (75 k-points, 2 steps) to 31 s (12 k-points, 9 steps) on 16 vCPUs, summing to 88 s.", "r²SCAN+rVV10 single point with band energies, 3 runs (18 atoms, spin-polarised): from 14 s (12 k-points, bands at 12 k-points) to 37 s (75 k-points, bands at 20 k-points) on 16 vCPUs (Intel Xeon), summing to 76 s.", "r²SCAN+rVV10+SOC single point with band energies, 2 runs (18 atoms, 12 k-points): 46 s (with a search for the band edges over many further k-points) and 63 s (bands at 12 k-points) on 16 vCPUs (Intel Xeon).", "Together these used 2.5 vCPU-hours."]}}